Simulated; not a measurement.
{"series": "Monolayers with Sn on the site of a cation beside O on the site of an anion", "what_changes": "the host", "about": "These values are gathered from the members' own records, and the series may have further members that aren't given here. A pair of members is compared in the methods that have both. The methods disagree on it if two put it in opposite orders, each by more than any stated margin, and it's otherwise too close to tell if one is within that margin. Signs are counted likewise. A percentage is null where the mean size is within the margin. Agreement between methods doesn't show that they're right.", "quantities": [{"quantity": "the neutral defect's formation energy, with every element from its own phase, in eV", "methods_and_checks": ["Plane-wave DFT, of single defects or pairs in free-standing monolayers, in cells of 72 to 252 sites at Γ, with no spin–orbit coupling. Each charge's lowest shape and spin was searched for, and charged cells are corrected to a lone defect. HSE06, r²SCAN+rVV10 and rev-vdW-DF2 are relaxed on their own lattices. The screened hybrid, whose exact exchange follows the sheet's screening, is a single point on HSE06's structure. X_Y is X on a site of Y, v a vacancy, ad an adatom and i an interstitial. The levels missed their lab check, by about 15% of the gap against 12 that were measured on substrates, and ordered those no better than chance. HSE06's type of doping was right in 24 of 26 cases. No formation energy was checked against a measurement."], "members": [{"member": "Sn_Mo–O_S in MoS₂", "note": "At the charge 0, r²SCAN+rVV10 has another shape or spin than HSE06, and rev-vdW-DF2 starts from that.", "HSE06": 4.32, "r²SCAN+rVV10": 3.61, "rev-vdW-DF2": 3.7}, {"member": "Sn_W–O_Se in WSe₂", "HSE06": 2.92, "r²SCAN+rVV10": 2.16, "rev-vdW-DF2": 2.09}, {"member": "Sn_Mo–O_Se in MoSe₂", "HSE06": 3.22, "r²SCAN+rVV10": 2.51, "rev-vdW-DF2": 2.47}, {"member": "Sn_Mo–O_Te in MoTe₂", "HSE06": 1.68, "r²SCAN+rVV10": 0.98, "rev-vdW-DF2": 0.89}, {"member": "Sn_B–O_N in h-BN", "note": "The defect bends or strains the whole cell, so its energies depend on the cell's size, and a substrate would change them.", "HSE06": 2.39, "r²SCAN+rVV10": 2.19, "rev-vdW-DF2": 2.01}, {"member": "Sn_In–O_Se in InSe", "HSE06": 0.6, "r²SCAN+rVV10": 0.21, "rev-vdW-DF2": -0.32}], "agreement": {"margin": 0.1, "all methods": {"on_each_member's_sign": {"agree": 5, "disagree": 1}, "on_each_pair's_order": {"agree": 14, "disagree": 0, "too_close_to_tell": 1}}, "r²SCAN+rVV10 against HSE06": {"on_each_member's_sign": {"agree": 6, "disagree": 0}, "on_each_pair's_order": {"agree": 14, "disagree": 0, "too_close_to_tell": 1}, "mean_difference": -0.578, "mean_absolute_difference_as_percent_of_the_mean_size": 22.9, "mean_absolute_difference_in_changes_between_members_as_percent_of_their_mean_size": 15.9}, "rev-vdW-DF2 against HSE06": {"on_each_member's_sign": {"agree": 5, "disagree": 1}, "on_each_pair's_order": {"agree": 14, "disagree": 0, "too_close_to_tell": 1}, "mean_difference": -0.715, "mean_absolute_difference_as_percent_of_the_mean_size": 28.4, "mean_absolute_difference_in_changes_between_members_as_percent_of_their_mean_size": 14.2}}}, {"quantity": "the (+1/0) level, in eV above the middle of each method's own gap", "methods_and_checks": ["Plane-wave DFT, of single defects or pairs in free-standing monolayers, in cells of 72 to 252 sites at Γ, with no spin–orbit coupling. Each charge's lowest shape and spin was searched for, and charged cells are corrected to a lone defect. HSE06, r²SCAN+rVV10 and rev-vdW-DF2 are relaxed on their own lattices. The screened hybrid, whose exact exchange follows the sheet's screening, is a single point on HSE06's structure. X_Y is X on a site of Y, v a vacancy, ad an adatom and i an interstitial. The levels missed their lab check, by about 15% of the gap against 12 that were measured on substrates, and ordered those no better than chance. HSE06's type of doping was right in 24 of 26 cases. No formation energy was checked against a measurement."], "members": [{"member": "Sn_Mo–O_S in MoS₂", "note": "HSE06's gap is 2.22 eV. At the charge +1, r²SCAN+rVV10 has another shape or spin than HSE06, and rev-vdW-DF2 starts from that. At the charge 0, r²SCAN+rVV10 has another shape or spin than HSE06, and rev-vdW-DF2 starts from that.", "HSE06": -0.79, "screened hybrid": -0.77, "r²SCAN+rVV10": -0.79, "rev-vdW-DF2": -0.85}, {"member": "Sn_W–O_Se in WSe₂", "note": "HSE06's gap is 2.08 eV.", "HSE06": -0.86, "screened hybrid": -0.83, "r²SCAN+rVV10": -0.82, "rev-vdW-DF2": -0.87}, {"member": "Sn_Mo–O_Se in MoSe₂", "note": "HSE06's gap is 1.98 eV.", "HSE06": -0.73, "screened hybrid": -0.69, "r²SCAN+rVV10": -0.7, "rev-vdW-DF2": -0.77}, {"member": "Sn_Mo–O_Te in MoTe₂", "note": "HSE06's gap is 1.57 eV.", "HSE06": -0.61, "screened hybrid": -0.57, "r²SCAN+rVV10": -0.6, "rev-vdW-DF2": -0.64}, {"member": "Sn_B–O_N in h-BN", "note": "HSE06's gap is 5.67 eV.", "HSE06": -3.23, "screened hybrid": -3.15, "r²SCAN+rVV10": -3.1}, {"member": "Sn_In–O_Se in InSe", "note": "HSE06's gap is 2.27 eV.", "HSE06": 0.39, "screened hybrid": 0.38, "r²SCAN+rVV10": 0.28, "rev-vdW-DF2": 0.19}], "agreement": {"margin": 0.1, "all methods": {"on_each_member's_sign": {"agree": 6, "disagree": 0}, "on_each_pair's_order": {"agree": 11, "disagree": 0, "too_close_to_tell": 4}}, "screened hybrid against HSE06": {"on_each_member's_sign": {"agree": 6, "disagree": 0}, "on_each_pair's_order": {"agree": 13, "disagree": 0, "too_close_to_tell": 2}, "mean_difference": 0.0333, "mean_absolute_difference_as_percent_of_the_mean_size": 3.3, "mean_absolute_difference_in_changes_between_members_as_percent_of_their_mean_size": 2.7}, "r²SCAN+rVV10 against HSE06": {"on_each_member's_sign": {"agree": 6, "disagree": 0}, "on_each_pair's_order": {"agree": 12, "disagree": 0, "too_close_to_tell": 3}, "mean_difference": 0.0167, "mean_absolute_difference_as_percent_of_the_mean_size": 4.8, "mean_absolute_difference_in_changes_between_members_as_percent_of_their_mean_size": 7.1}, "rev-vdW-DF2 against HSE06": {"on_each_member's_sign": {"agree": 5, "disagree": 0}, "on_each_pair's_order": {"agree": 7, "disagree": 0, "too_close_to_tell": 3}, "mean_difference": -0.068, "mean_absolute_difference_as_percent_of_the_mean_size": 10.1, "mean_absolute_difference_in_changes_between_members_as_percent_of_their_mean_size": 15.3}}}, {"quantity": "the (0/-1) level, in eV above the middle of each method's own gap", "methods_and_checks": ["Plane-wave DFT, of single defects or pairs in free-standing monolayers, in cells of 72 to 252 sites at Γ, with no spin–orbit coupling. Each charge's lowest shape and spin was searched for, and charged cells are corrected to a lone defect. HSE06, r²SCAN+rVV10 and rev-vdW-DF2 are relaxed on their own lattices. The screened hybrid, whose exact exchange follows the sheet's screening, is a single point on HSE06's structure. X_Y is X on a site of Y, v a vacancy, ad an adatom and i an interstitial. The levels missed their lab check, by about 15% of the gap against 12 that were measured on substrates, and ordered those no better than chance. HSE06's type of doping was right in 24 of 26 cases. No formation energy was checked against a measurement."], "members": [{"member": "Sn_Mo–O_S in MoS₂", "note": "HSE06's gap is 2.22 eV. At the charge 0, r²SCAN+rVV10 has another shape or spin than HSE06, and rev-vdW-DF2 starts from that.", "HSE06": 0.12, "screened hybrid": 0.14, "r²SCAN+rVV10": 0.12, "rev-vdW-DF2": 0.05}, {"member": "Sn_W–O_Se in WSe₂", "note": "HSE06's gap is 2.08 eV.", "HSE06": 0.02, "screened hybrid": 0.03, "r²SCAN+rVV10": 0.03, "rev-vdW-DF2": -0.01}, {"member": "Sn_Mo–O_Se in MoSe₂", "note": "HSE06's gap is 1.98 eV.", "HSE06": 0.08, "screened hybrid": 0.1, "r²SCAN+rVV10": 0.09, "rev-vdW-DF2": 0.02}, {"member": "Sn_Mo–O_Te in MoTe₂", "note": "HSE06's gap is 1.57 eV.", "HSE06": -0.05, "screened hybrid": 0.04, "r²SCAN+rVV10": 0.04, "rev-vdW-DF2": 0.03}, {"member": "Sn_B–O_N in h-BN", "note": "HSE06's gap is 5.67 eV.", "HSE06": 2.32, "screened hybrid": 2.51, "r²SCAN+rVV10": 1.96, "rev-vdW-DF2": 2.1}, {"member": "Sn_In–O_Se in InSe", "note": "HSE06's gap is 2.27 eV.", "HSE06": 0.7, "screened hybrid": 0.69, "r²SCAN+rVV10": 0.67, "rev-vdW-DF2": 0.71}], "agreement": {"margin": 0.1, "all methods": {"on_each_member's_sign": {"agree": 2, "disagree": 0, "too_close_to_tell": 4}, "on_each_pair's_order": {"agree": 9, "disagree": 0, "too_close_to_tell": 6}}, "screened hybrid against HSE06": {"on_each_member's_sign": {"agree": 3, "disagree": 0, "too_close_to_tell": 3}, "on_each_pair's_order": {"agree": 9, "disagree": 0, "too_close_to_tell": 6}, "mean_difference": 0.0533, "mean_absolute_difference_as_percent_of_the_mean_size": 10.3, "mean_absolute_difference_in_changes_between_members_as_percent_of_their_mean_size": 8.9}, "r²SCAN+rVV10 against HSE06": {"on_each_member's_sign": {"agree": 3, "disagree": 0, "too_close_to_tell": 3}, "on_each_pair's_order": {"agree": 9, "disagree": 0, "too_close_to_tell": 6}, "mean_difference": -0.0467, "mean_absolute_difference_as_percent_of_the_mean_size": 15.2, "mean_absolute_difference_in_changes_between_members_as_percent_of_their_mean_size": 17.1}, "rev-vdW-DF2 against HSE06": {"on_each_member's_sign": {"agree": 2, "disagree": 0, "too_close_to_tell": 4}, "on_each_pair's_order": {"agree": 9, "disagree": 0, "too_close_to_tell": 6}, "mean_difference": -0.0483, "mean_absolute_difference_as_percent_of_the_mean_size": 14.3, "mean_absolute_difference_in_changes_between_members_as_percent_of_their_mean_size": 12.7}}}]}